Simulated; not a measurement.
{"material": "amorphous SiO₂/largely crystalline HfO₂ with an oxide layer of 50% Li and 50% Sn, at 3.6×10¹⁴ cations/cm²", "family": "thinner and thicker dipole layers between amorphous silica and largely crystalline hafnia", "design": {"dopant": "Sn", "codopant": "Li", "share": 50, "cations": 4}, "added_cations_1e14_per_cm2": {"Li": 1.81, "Sn": 1.81}, "method": "Learned potentials made this structure. NEP89 quenched the two films, and PET-MAD relaxed them, and then, with every mass set to 25 u, melted the middle of the stack at 5000 K, held it at 3200 K for 4.5 ps, cooled it to 1400 K in 9 ps and then to 100 K, and relaxed it. r²SCAN at 500 eV (PAW, Γ point, dipole correction) then relaxed it for up to 12 steps, towards 0.12 eV/Å. Atoms tagged 0 stayed where the potentials put them, and those tagged 2 moved as one body. The undoped stacks' and crystalline oxides' values were calculated beforehand in the DFT code, with the same PAW files. A threshold shift is the vacuum step of a blank, which is the same stack with a layer of HfO₂, less this stack's. The blank's layer has as many cations as this one. What HSE06 adds to the blank is taken from a blank with eight. No cell was tested for whether bonds still join the silica to the hafnia.", "check_against_measurements": "At this dose the method failed its check. With La, Al and Y, mean shifts from the blank were 0.165 V off, where predicting no shift gives 0.166, though the three came out in the measured order. From the stack with no layer, which wasn't the check's zero, they were 0.05 V off. The measured values were interpolated or scaled from other doses, and the other elements and quantities are unchecked at this one. No measured shift was compared for Li. No measured shift was compared for Sn.", "limits": "There is no silicon channel, gate metal or fixed charge, and the layer was put at the interface by hand. The potentials have no explicit long-range electrostatics. PET-MAD's energies favour large dipoles more than r²SCAN's do, so it probably exaggerates differences between layers. The slab's free faces can set its gap. The melt's height is fixed by an assumed volume for each oxide, which the added thickness mostly repeats.", "note": "This is one small glass. Its step scatters from glass to glass by 0.6 to 1.2 V, depending on the layer, so only the mean of many is a prediction. A state's shares are as the DFT code divides it among the atoms, and another division would give other shares.", "zero_of_the_shifts": "The blank only adds HfO₂ to HfO₂, which should shift nothing, yet its vacuum step lies 0.21 ± 0.05 V from that of the stack with no layer, for an unknown cause. So the zero of these shifts is unsure by about that much, and those from the blank were mostly more negative than the measured ones.", "threshold_shift_of_all_cells_V": {"mean": -0.306, "standard_error": 0.077, "cells": 124, "mean_from_the_stack_with_no_layer": -0.094}, "r2SCAN": {"vacuum_step_hafnia_less_silica_eV": -0.972, "slab_gap_eV": 3.86, "highest_filled_state_shares": {"Si": 0.0, "O": 0.95, "Hf": 0.05, "Sn": 0.0, "Li": 0.0}, "lowest_empty_state_shares": {"Si": 0.09, "O": 0.58, "Hf": 0.01, "Sn": 0.31, "Li": 0.02}, "threshold_shift_V": -0.362, "largest_force_left_eV_per_angstrom": 0.112, "dopants": {"Li": {"effective_coordination_number": 3.14, "oxygen_bond_angstrom": 2.011, "share_of_its_oxygens_on_Si": 0.71, "share_of_its_oxygens_on_Hf": 0.43}, "Sn": {"effective_coordination_number": 5.23, "oxygen_bond_angstrom": 2.046, "share_of_its_oxygens_on_Si": 1.0, "share_of_its_oxygens_on_Hf": 0.09}}, "Si_O_Si_bridges": 41, "oxygens_on_one_Si": 14, "O_O_bonds": 0}, "structure_from_the_learned_potentials": {"cell_angstrom": [10.5, 10.5, 28.0], "elements": "Si O O Si Si O O O O Si O O O Si O Si O Si O O O O Si O Si Si Si Si O O Si O O O Si Si Si Si O O O O Si O O O Si O O O O O O O O Si O O O O O O O O O Si O Si O Si O Si O O O Hf O O Hf O Hf Hf Hf O O Hf Hf O Hf O O O Hf O Hf O O O O O Hf Hf O O Hf O Hf O O O O O O Hf Hf O O Hf O O O O O Hf O Hf O O O Hf O Hf O O O Hf Hf O O Hf O O O O Sn O Sn O Li O O O Li", "tags": "011110101110101011011100011100110011010010000101001111111101111000100001212211212121211222211211112122212211112111122122121122222212211212112121111111111", "positions_angstrom": [[6.169, 8.598, 8.718], [8.606, 4.319, 14.932], [9.433, 3.099, 10.02], [8.975, 9.299, 9.869], [0.268, 6.376, 14.268], [3.147, 6.063, 6.959], [2.314, 3.534, 15.048], [7.966, 6.501, 6.215], [5.351, 8.129, 10.03], [9.282, 6.908, 11.751], [5.746, 0.893, 18.639], [3.481, 0.656, 8.378], [6.814, 3.752, 10.61], [1.668, 5.991, 7.649], [8.73, 8.358, 11.22], [1.436, 3.488, 6.35], [7.605, 0.823, 16.772], [7.785, 3.479, 13.86], [7.749, 8.847, 8.909], [9.318, 10.482, 15.05], [5.178, 0.934, 10.405], [3.441, 7.925, 11.942], [9.06, 3.06, 6.695], [9.16, 4.525, 7.34], [2.323, 1.757, 8.566], [8.391, 3.939, 11.005], [4.438, 1.045, 11.83], [1.202, 3.383, 13.858], [2.502, 4.258, 5.336], [5.231, 5.897, 5.559], [0.214, 7.214, 9.414], [8.635, 3.341, 12.482], [0.892, 1.212, 9.088], [1.892, 6.64, 9.129], [5.036, 7.824, 11.591], [0.345, 0.396, 14.358], [6.396, 6.218, 6.703], [7.794, 0.62, 15.163], [6.425, 4.864, 7.64], [9.197, 1.808, 7.729], [8.563, 5.568, 11.159], [5.918, 7.503, 7.558], [6.14, 3.351, 7.063], [2.119, 2.193, 7.014], [5.834, 2.175, 8.132], [3.472, 4.908, 11.331], [3.899, 4.96, 5.986], [3.098, 0.221, 12.034], [10.445, 3.09, 5.755], [4.702, 3.563, 6.314], [1.692, 10.357, 15.164], [2.736, 2.857, 9.727], [1.686, 3.098, 12.291], [4.206, 2.692, 11.92], [5.712, 6.422, 11.98], [2.858, 3.405, 11.25], [5.417, 0.839, 13.098], [9.104, 0.424, 9.958], [7.493, 2.953, 6.18], [5.902, 8.892, 12.483], [0.251, 6.766, 10.981], [10.463, 8.804, 9.307], [0.352, 0.828, 17.091], [9.209, 6.753, 8.546], [0.376, 6.528, 6.728], [5.028, 0.92, 8.797], [9.49, 6.894, 13.343], [9.854, 1.72, 9.211], [5.696, 10.062, 8.297], [9.309, 6.097, 7.098], [1.32, 4.409, 7.709], [5.468, 9.83, 13.709], [7.396, 10.092, 20.846], [0.398, 8.783, 17.103], [2.143, 2.356, 22.611], [5.647, 3.728, 21.136], [5.621, 6.198, 18.859], [3.882, 8.716, 17.086], [3.898, 6.312, 22.239], [1.949, 6.154, 18.266], [2.146, 3.726, 21.138], [5.597, 9.874, 17.302], [9.146, 8.978, 21.139], [3.944, 0.704, 16.843], [5.649, 5.166, 22.662], [7.462, 2.163, 18.553], [0.394, 7.393, 18.542], [7.395, 7.566, 20.654], [0.398, 6.313, 22.239], [0.394, 7.565, 20.654], [9.146, 7.608, 22.612], [2.202, 0.946, 18.731], [2.142, 10.066, 17.231], [5.648, 10.416, 22.661], [2.335, 4.497, 17.007], [6.577, 10.016, 14.919], [9.25, 6.23, 18.4], [9.124, 3.466, 18.972], [2.144, 7.606, 22.614], [7.612, 1.927, 14.333], [2.146, 8.977, 21.14], [7.398, 6.313, 22.238], [3.891, 7.565, 20.655], [10.42, 6.191, 15.848], [0.397, 1.064, 22.236], [0.396, 10.091, 20.848], [0.365, 2.247, 18.519], [5.609, 8.7, 18.962], [2.16, 8.672, 18.991], [1.551, 7.321, 13.863], [0.393, 2.315, 20.652], [3.978, 5.838, 16.917], [0.559, 10.014, 13.014], [9.031, 4.816, 16.813], [7.416, 7.318, 18.496], [9.146, 10.416, 22.662], [3.89, 2.315, 20.653], [5.68, 4.773, 17.438], [0.398, 4.842, 20.849], [2.147, 10.415, 22.663], [2.24, 3.468, 18.845], [5.644, 2.358, 22.607], [4.075, 3.332, 16.986], [3.816, 7.275, 18.474], [2.149, 5.165, 22.664], [3.897, 1.064, 22.237], [9.144, 2.358, 22.608], [3.897, 4.841, 20.848], [5.644, 7.607, 22.61], [9.147, 3.729, 21.136], [7.321, 3.499, 17.08], [7.397, 1.064, 22.235], [3.896, 10.091, 20.849], [9.108, 0.937, 18.862], [0.322, 2.027, 14.193], [5.646, 8.979, 21.138], [3.954, 2.004, 18.532], [7.392, 2.317, 20.652], [5.642, 3.446, 19.037], [9.26, 10.009, 17.462], [9.148, 5.166, 22.662], [9.163, 8.701, 19.046], [7.398, 4.844, 20.846], [7.232, 6.012, 16.912], [5.464, 4.515, 11.85], [7.444, 8.84, 17.165], [2.396, 9.153, 13.276], [0.357, 3.753, 17.084], [2.262, 6.441, 11.856], [6.278, 4.04, 13.585], [0.567, 4.862, 13.67], [4.098, 9.334, 14.368], [3.646, 2.145, 15.471]]}, "structure_after_r2SCAN": {"cell_angstrom": [10.5, 10.5, 28.0], "elements": "Si O O Si Si O O O O Si O O O Si O Si O Si O O O O Si O Si Si Si Si O O Si O O O Si Si Si Si O O O O Si O O O Si O O O O O O O O Si O O O O O O O O O Si O Si O Si O Si O O O Hf O O Hf O Hf Hf Hf O O Hf Hf O Hf O O O Hf O Hf O O O O O Hf Hf O O Hf O Hf O O O O O O Hf Hf O O Hf O O O O O Hf O Hf O O O Hf O Hf O O O Hf Hf O O Hf O O O O Sn O Sn O Li O O O Li", "tags": "011110101110101011011100011100110011010010000101001111111101111000100001212211212121211222211211112122212211112111122122121122222212211212112121111111111", "positions_angstrom": [[6.169, 8.598, 8.718], [8.824, 4.248, 14.798], [9.456, 3.138, 9.946], [8.975, 9.305, 9.87], [0.39, 6.341, 14.189], [3.147, 6.063, 6.959], [2.515, 3.475, 14.798], [7.966, 6.501, 6.215], [5.349, 8.03, 9.97], [9.316, 6.919, 11.759], [5.96, 0.78, 18.403], [3.481, 0.656, 8.378], [6.841, 3.818, 10.553], [1.668, 5.991, 7.649], [8.75, 8.365, 11.226], [1.436, 3.488, 6.35], [7.808, 0.722, 16.572], [7.916, 3.447, 13.776], [7.749, 8.847, 8.909], [9.471, 10.425, 14.828], [5.226, 0.947, 10.397], [3.484, 7.935, 11.838], [9.06, 3.06, 6.695], [9.16, 4.525, 7.34], [2.323, 1.757, 8.566], [8.425, 3.968, 10.938], [4.484, 1.087, 11.814], [1.322, 3.359, 13.693], [2.502, 4.258, 5.336], [5.231, 5.897, 5.559], [0.212, 7.222, 9.405], [8.702, 3.299, 12.368], [0.892, 1.212, 9.088], [1.892, 6.64, 9.129], [5.082, 7.83, 11.544], [0.476, 0.363, 14.129], [6.396, 6.218, 6.703], [7.952, 0.549, 14.966], [6.425, 4.864, 7.64], [9.197, 1.808, 7.729], [8.581, 5.589, 11.163], [5.918, 7.503, 7.558], [6.14, 3.351, 7.063], [2.119, 2.193, 7.014], [5.834, 2.175, 8.132], [3.58, 4.945, 11.241], [3.899, 4.96, 5.986], [3.149, 0.262, 11.996], [10.445, 3.09, 5.755], [4.702, 3.563, 6.314], [1.842, 10.299, 14.907], [2.822, 2.89, 9.642], [1.733, 3.12, 12.107], [4.275, 2.736, 11.885], [5.753, 6.465, 12.073], [2.96, 3.452, 11.152], [5.43, 0.879, 13.109], [9.1, 0.433, 9.96], [7.493, 2.953, 6.18], [5.966, 8.989, 12.288], [0.264, 6.774, 10.966], [10.457, 8.811, 9.296], [0.576, 0.729, 16.838], [9.209, 6.753, 8.546], [0.376, 6.528, 6.728], [5.028, 0.92, 8.797], [9.563, 6.878, 13.345], [9.854, 1.72, 9.211], [5.696, 10.062, 8.297], [9.309, 6.097, 7.098], [1.32, 4.409, 7.709], [5.548, 9.824, 13.594], [7.635, 9.974, 20.584], [0.622, 8.695, 16.842], [2.381, 2.239, 22.35], [5.885, 3.61, 20.875], [5.842, 6.09, 18.613], [4.114, 8.616, 16.855], [4.137, 6.194, 21.978], [2.184, 6.047, 18.032], [2.385, 3.609, 20.877], [5.82, 9.776, 17.066], [9.384, 8.86, 20.877], [4.167, 0.61, 16.584], [5.887, 5.049, 22.401], [7.669, 2.044, 18.308], [0.617, 7.279, 18.261], [7.633, 7.448, 20.393], [0.637, 6.196, 21.978], [0.632, 7.448, 20.393], [9.384, 7.49, 22.35], [2.429, 0.84, 18.477], [2.369, 9.966, 16.993], [5.886, 10.299, 22.4], [2.568, 4.404, 16.772], [6.725, 9.952, 14.743], [9.46, 6.117, 18.241], [9.343, 3.377, 18.678], [2.382, 7.489, 22.352], [7.725, 1.881, 14.193], [2.384, 8.86, 20.879], [7.636, 6.195, 21.977], [4.129, 7.448, 20.394], [10.636, 6.116, 15.782], [0.635, 0.946, 21.975], [0.635, 9.973, 20.587], [0.605, 2.129, 18.264], [5.847, 8.585, 18.708], [2.376, 8.567, 18.727], [1.643, 7.304, 13.753], [0.631, 2.197, 20.391], [4.206, 5.75, 16.665], [0.646, 9.973, 12.791], [9.254, 4.672, 16.71], [7.638, 7.222, 18.251], [9.385, 10.298, 22.401], [4.128, 2.197, 20.391], [5.902, 4.684, 17.186], [0.636, 4.724, 20.588], [2.385, 10.298, 22.401], [2.49, 3.361, 18.598], [5.882, 2.24, 22.346], [4.302, 3.238, 16.718], [4.043, 7.168, 18.223], [2.388, 5.047, 22.402], [4.135, 0.946, 21.976], [9.382, 2.24, 22.346], [4.135, 4.724, 20.587], [5.882, 7.49, 22.349], [9.385, 3.611, 20.875], [7.52, 3.38, 16.842], [7.636, 0.947, 21.974], [4.134, 9.973, 20.587], [9.342, 0.842, 18.619], [0.454, 1.993, 14.018], [5.884, 8.861, 20.876], [4.184, 1.907, 18.271], [7.63, 2.2, 20.39], [5.861, 3.336, 18.778], [9.486, 9.911, 17.227], [9.386, 5.049, 22.401], [9.407, 8.6, 18.785], [7.636, 4.726, 20.585], [7.477, 5.904, 16.698], [5.551, 4.559, 11.855], [7.676, 8.743, 16.918], [2.481, 9.141, 13.166], [0.611, 3.631, 16.846], [2.319, 6.436, 11.79], [6.404, 4.047, 13.566], [0.695, 4.848, 13.556], [4.222, 9.228, 14.233], [3.917, 2.104, 15.203]]}, "run_times": ["melt and quench of 2 cells with the learned potential PET-MAD, 64 runs (153 atoms): 2,410 to 6,810 s each on 4 vCPUs (AMD EPYC, Intel Xeon).", "r²SCAN relaxation, 128 runs (153 atoms): 100 to 807 s each on 16 vCPUs (AMD EPYC, Intel Xeon).", "HSE06 single point, 4 runs (153 atoms): 536 to 932 s each on 16 vCPUs (AMD EPYC, Intel Xeon)."]}